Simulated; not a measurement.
{"formula": "La2Ti4O11", "space_group": "C2/c", "property": "electric field gradients and quadrupole couplings", "method": {"name": "r²SCAN", "program": "dft", "known_error": "In our tests on 74 crystals, 83 quadrupole couplings of various elements lay typically 10% from the measured ones, and within 25% four times in five, though small ones can be far off."}, "notes": ["The gradients are for atoms at rest. Vzz is the tensor's principal value of largest size. A coupling is the size of eQVzz/h, for the isotope's tabulated quadrupole moment Q (Stone, IAEA, INDC(NDS)-0833, 2021). A site's number counts its element's sites in the structure's order.", "The remaining notes are on the crystal's structure and ground state.", "In a wide-gap oxide of Ti, V, Nb, Ta, Mo or W, the gap in r²SCAN is typically 0 to 15% below the measured edge of absorption, by our tests."], "caution": "Some of these results are doubtful; see the notes after them.", "structure": {"cell": {"a": 13.886, "b": 5.088, "c": 12.91, "beta": 109.36}, "sites": [["La", "8f", 0.1979, 0.0058, 0.0965], ["Ti", "8f", 0.0299, 0.4535, 0.9029], ["Ti", "8f", 0.1071, 0.0488, 0.3114], ["O", "4e", 0, 0.3391, 0.25], ["O", "8f", 0.0428, 0.1478, 0.6696], ["O", "8f", 0.0673, 0.3546, 0.0556], ["O", "8f", 0.1352, 0.2721, 0.438], ["O", "8f", 0.155, 0.2368, 0.9042], ["O", "8f", 0.2161, 0.1476, 0.2808]], "relaxed_in": "r²SCAN", "starting_structure": "a guess, made by putting other elements into another crystal's structure, and relaxing or resizing it with learned potentials"}, "values": {"sites": {"La": {"Vzz_1e21_V_per_m2": -9.28, "asymmetry": 0.96, "Vzz_axis": "towards a neighbouring O", "isotope": "139La", "quadrupole_coupling_size_MHz": 46.2, "highest_NQR_line_MHz": 8.93}, "Ti1": {"Vzz_1e21_V_per_m2": 4.04, "asymmetry": 0.78, "isotope": "49Ti", "quadrupole_coupling_size_MHz": 24.1, "highest_NQR_line_MHz": 4.83}, "Ti2": {"Vzz_1e21_V_per_m2": 1.73, "asymmetry": 0.59, "isotope": "49Ti", "quadrupole_coupling_size_MHz": 10.3, "highest_NQR_line_MHz": 2.13}, "O1": {"Vzz_1e21_V_per_m2": -2.26, "asymmetry": 0.26, "isotope": "17O", "quadrupole_coupling_size_MHz": 1.4, "highest_NQR_line_MHz": 0.414}, "O2": {"Vzz_1e21_V_per_m2": -2.03, "asymmetry": 0.34, "isotope": "17O", "quadrupole_coupling_size_MHz": 1.25, "highest_NQR_line_MHz": 0.368}, "O3": {"Vzz_1e21_V_per_m2": 0.81, "asymmetry": 0.5, "isotope": "17O", "quadrupole_coupling_size_MHz": 0.503, "highest_NQR_line_MHz": 0.145}, "O4": {"Vzz_1e21_V_per_m2": 0.86, "asymmetry": 0.87, "isotope": "17O", "quadrupole_coupling_size_MHz": 0.53, "highest_NQR_line_MHz": 0.143}, "O5": {"Vzz_1e21_V_per_m2": -0.9, "asymmetry": 0.6, "isotope": "17O", "quadrupole_coupling_size_MHz": 0.559, "highest_NQR_line_MHz": 0.158}, "O6": {"Vzz_1e21_V_per_m2": -0.87, "asymmetry": 0.57, "isotope": "17O", "quadrupole_coupling_size_MHz": 0.538, "highest_NQR_line_MHz": 0.153}}}, "ground_state": {"method": "r²SCAN", "program": "dft", "energy_above_hull_meV_per_atom": 0, "magnetic_order": "none"}, "notes_on_the_results": {"notes": ["Where the asymmetry is near 1, Vzz's sign and axis say little."]}, "run_times": {"this_property": ["r²SCAN single point with electric field gradients (34 atoms, 120 k-points): 12 s on 16 vCPUs (AMD EPYC)."]}}